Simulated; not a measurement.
{"formula": "ZnS", "space_group": "P6_3mc", "property": "large polarons", "method": {"name": "r²SCAN, by Fröhlich's model and Feynman's solution of it, from the band masses, the Born charges and the vibrations at Γ", "program": "dft", "known_error": "In our tests on six simple semiconductors and halides, the electrons' coupling lay within 20% of the value that follows from measurements in five (listed by Devreese, arXiv:cond-mat/0004497) and was half of it in CuCl (whose measured phonon we took from memory), and holes, edges of d or f bands and compounds of Pb, Bi or Po weren't tested."}, "notes": ["Masses are in electron masses, at the polar phonons' energy from each band edge, and α is the Fröhlich coupling. The model leaves out short-range forces, which can trap a carrier whatever its α.", "The remaining notes are on the crystal's structure and ground state.", "The gap in r²SCAN is typically 20 to 30% too narrow, by our tests."], "structure": {"cell": {"a": 3.811, "c": 31.137}, "sites": [["Zn", "2a", 0, 0, 0], ["Zn", "2a", 0, 0, 0.2002], ["Zn", "2b", "1/3", "2/3", 0.1001], ["Zn", "2b", "1/3", "2/3", 0.4001], ["Zn", "2b", "1/3", "2/3", 0.8001], ["S", "2a", 0, 0, 0.0749], ["S", "2a", 0, 0, 0.2751], ["S", "2b", "1/3", "2/3", 0.1752], ["S", "2b", "1/3", "2/3", 0.475], ["S", "2b", "1/3", "2/3", 0.8751]], "relaxed_in": "r²SCAN", "starting_structure": "a measured one from the Crystallography Open Database"}, "values": {"electron_frohlich_coupling": 0.533, "electron_polaron_binding_meV": 23, "electron_polaron_mass_m_e": 0.22, "hole_frohlich_coupling": 1.17, "hole_polaron_binding_meV": 51, "hole_polaron_mass_m_e": 1.5, "mean_longitudinal_polar_phonon_meV": 42}, "ground_state": {"method": "r²SCAN", "program": "dft", "energy_above_hull_meV_per_atom": 0, "magnetic_order": "none"}, "notes_on_the_results": {"notes": ["ε∞ is 5.42 and ε₀ is 8.51, and 1/ε∞ − 1/ε₀, as a mean over directions, is 0.0669. The longitudinal polar modes that screen most lie at about 42 meV.", "Electrons, at Γ: the conductivity mass is 0.20, and α uses ⟨√m⟩² = 0.20. Summed over the polar modes, α is 0.53, and with a mean phonon of 42 meV the length √(ħ/2mω) is 21.3 Å. The polaron is bound by 22.7 meV, and its mass is 0.22.", "Holes, at Γ: the conductivity mass is 1.2, and α uses ⟨√m⟩² = 0.96, over 3 bands. Summed over the polar modes, α is 1.17, and with a mean phonon of 42 meV the length √(ħ/2mω) is 9.7 Å. The polaron is bound by 50.6 meV, and its mass is 1.5. By direction and band, the masses run from about 0.26 to 2.3 or more, so one mass stands for them only roughly.", "Each band within 0.12 eV of an edge is calculated out to 0.4 Å⁻¹ from it, and interpolated smoothly between the calculated directions. The conductivity mass is from the carriers' mean squared speed in those bands, by Boltzmann's weights. Their kT is set to two fifths of the phonons' energy, so that a parabolic band's current would be carried at that energy.", "For the coupling and the range of masses, a band is taken as a parabola in each direction, which understates α and the polaron's mass where it flattens further out. Where it doesn't reach the phonons' energy, the parabola is fitted where it comes nearest to that, and is rough. In the coupling, a split-off band counts by its Boltzmann factor at 300 K, or is left out if it's over 0.04 eV away and flat in some direction. A polaron's mass is the conductivity mass times the factor that Feynman's whole solution gives for the ellipsoid that best fits its band."]}, "run_times": {"this_property": ["r²SCAN DFPT Γ-point phonons, permittivity and Born charges with their ground state (20 atoms, 49 k-points, 49-point k-mesh for the density and further k-points of its own for the field's response): 92 s on 16 vCPUs (AMD EPYC).", "r²SCAN single point with band energies (20 atoms, 36 k-points, bands at 42 k-points): 12 s on 16 vCPUs (AMD EPYC).", "Together these used 28 vCPU-minutes."]}}